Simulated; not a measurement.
{"formula": "Cu2HgSiSe4", "space_group": "Pmn2_1", "property": "electric field gradients and quadrupole couplings", "method": {"name": "r²SCAN", "program": "dft", "known_error": "These runs use's own PAW data, which differ from the ground state's."}, "notes": ["The gradients are for atoms at rest. Vzz is the tensor's principal value of largest size. A coupling is the size of eQVzz/h, for the isotope's tabulated quadrupole moment Q (Stone, IAEA, INDC(NDS)-0833, 2021). A site's number counts its element's sites in the structure's order.", "Spin–orbit coupling is left out, which can move the gradients at and beside Hg. In our tests it moved some heavy elements' by next to nothing, and Bi's in Bi₂Se₃ by over half.", "We haven't compared a gradient at Hg with measurement, so the known error doesn't cover it.", "The remaining notes are on the crystal's structure and ground state.", "The ground state's two gaps alone don't show whether spin–orbit coupling has inverted the bands.", "r²SCAN puts Cu's and Ag's filled d levels too high, so such a compound's gap is typically 0.6 to 1.1 eV too narrow, and can close."], "caution": "Some of these results are doubtful; see the notes after them.", "values": {"sites": {"Cu": {"Vzz_1e21_V_per_m2": 1.14, "asymmetry": 0.78, "isotope": "63Cu", "quadrupole_coupling_size_MHz": 6.06, "highest_NQR_line_MHz": 3.32}, "Hg": {"Vzz_1e21_V_per_m2": 5.23, "asymmetry": 0.99, "isotope": "201Hg", "quadrupole_coupling_size_MHz": 49.0, "highest_NQR_line_MHz": 28.2}, "Si": {"Vzz_1e21_V_per_m2": 0.23, "asymmetry": 0.24}, "Se1": {"Vzz_1e21_V_per_m2": 23.2, "asymmetry": 0.56}, "Se2": {"Vzz_1e21_V_per_m2": 20.7, "asymmetry": 0.89}, "Se3": {"Vzz_1e21_V_per_m2": 20.3, "asymmetry": 0.69}}}, "structure": {"cell": {"a": 8.034, "b": 6.809, "c": 6.589}, "sites": [["Cu", "4b", 0.2519, 0.1736, 0], ["Hg", "2a", 0, 0.6493, 0.0021], ["Si", "2a", 0, 0.3213, 0.4941], ["Se", "2a", 0, 0.2885, 0.8426], ["Se", "2a", 0, 0.6492, 0.4067], ["Se", "4b", 0.2267, 0.1575, 0.3642]], "relaxed_in": "r²SCAN", "starting_structure": "a calculated one from the Materials Project"}, "ground_state": {"method": "r²SCAN", "program": "dft", "energy_above_hull_meV_per_atom": 0, "magnetic_order": "none"}, "notes_on_the_results": {"notes": ["Where the asymmetry is near 1, Vzz's sign and axis say little."]}, "run_times": {"this_property": ["r²SCAN single point with electric field gradients (16 atoms, 120 k-points): 79 s on 4 vCPUs (Intel Xeon)."]}}